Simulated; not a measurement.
{"formula": "Zr3Si", "space_group": "P4_2/n", "property": "surface energy and work function", "of": {"face": "(0 0 1)", "termination": "Zr (out of ZrSi), with Si (out of ZrSi) at 0.35 Å, Zr at 1.34 Å, Zr at 1.46 Å, Zr at 1.56 Å, Zr at 1.69 Å, ZrSi at 2.69 Å, ZrSi at 3.05 Å and Zr at 4.06 Å beneath it as cut"}, "method": {"name": "r²SCAN on a slab", "program": "dft", "known_error": "In our r²SCAN tests, work functions were 0.2 eV too low on average and up to 0.7 (37 faces of 16 crystals), and five elements' mean surface energies within 21% of measurement; compounds' are untested."}, "notes": ["The surface stress is rough: in our test on one face of a metal, it went from 0.8 to 1.9 N/m with the mesh and the thickness.", "The cut isn't flat, but goes round some atoms.", "The cut breaks 29.6 Zr–Zr (3.05 to 3.45 Å) and 13.2 Zr–Si (2.75 to 2.88 Å) bonds per nm², for the two new faces together.", "The slab is bare and stoichiometric. A learned potential (PET-OMat) chose its cut and starting positions, from which r²SCAN relaxed it. A reconstruction may have been missed, and no other thickness was tried."], "structure": {"origin_choice": 2, "cell": {"a": 11.025, "c": 5.444}, "sites": [["Zr", "8g", 0.0338, 0.5707, 0.2403], ["Zr", "8g", 0.1121, 0.2223, 0.0275], ["Zr", "8g", 0.1417, 0.6678, 0.7178], ["Si", "8g", 0.0448, 0.2077, 0.5374]], "relaxed_in": "r²SCAN", "starting_structure": "a calculated one from the Materials Project", "slab": {"atoms": 64, "thickness_A": 10.9, "surface_cell": {"a": 11.03, "b": 11.03, "gamma": 90.0}}}, "values": {"surface_energy_J_per_m2": 1.84, "work_function_eV": 3.78, "tensile_surface_stress_averaged_over_directions_N_per_m": 1.1, "outer_atoms_move_out_from_slab_middle_A": {"Zr": -0.26}}, "ground_state": {"method": "r²SCAN", "program": "dft", "energy_above_hull_meV_per_atom": 24, "magnetic_order": "none"}, "notes_on_the_results": {"notes": ["Another cut of this face gives 1.98 J/m²."]}, "run_times": {"this_property": ["The learned potential PET-OMat, first guess at the structure, which DFT may not use (32 atoms): 7 s on 4 vCPUs (Intel Xeon).", "The learned potential PET-OMat, screening and relaxations of candidate slabs, 4 runs: from 35 s (at most 112 atoms, 1 face) to 3.3 min (at most 112 atoms, 12 faces) on 16 vCPUs (Intel Xeon), summing to 6.7 min.", "r²SCAN relaxation in a fixed cell, 4 runs (cell with vacuum): from 77 s (32 atoms, 28 k-points, 6 steps) to 1.7 min (64 atoms, 16 k-points, 6 steps) on 16 vCPUs (AMD EPYC), summing to 5.7 min.", "r²SCAN single point, 3 runs (64 atoms, cell with vacuum): from 65 s (25 k-points) to 3.3 min (40 k-points) on 16 vCPUs, summing to 5.8 min.", "r²SCAN single point, 3 runs (32 atoms): from 2.1 min (300 k-points) to 7.0 min (360 k-points) on 4 vCPUs (Intel Xeon), summing to 14 min.", "r²SCAN single point (32 atoms, 50 k-points, cell with vacuum): 4 s on one H100 GPU.", "Together these used 5.8 vCPU-hours and 4 s of an H100.", "These runs were for 4 cuts of its faces together."]}}